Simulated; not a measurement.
{"formula": "In2WO6", "space_group": "P2_12_12_1", "property": "Bader charges", "method": {"name": "r²SCAN, with Bader's analysis of the density", "program": "our DFT code", "known_error": "In our tests on over 100 crystals, our DFT code's and VASP's mean charges of an element differed by 0.01 e in the median, and by about 0.3 e at most, in perchlorates, where our DFT code's match a calculation with all the electrons."}, "notes": ["A Bader charge is not an oxidation state: in a salt it's usually smaller, and in an alloy it also counts how the atoms share the space.", "Our own script averages the atoms' charges, and gives any maximum of the density on a bond between two like atoms of a non-metal or metalloid to those atoms.", "The values leave out spin–orbit coupling.", "The remaining notes are on the crystal's structure and ground state.", "In a wide-gap oxide of Ti, V, Nb, Ta, Mo or W, the gap in r²SCAN is typically 0 to 15% below the measured edge of absorption, by our tests."], "values": {"mean_charges_e": {"In": 2.05, "W": 3.17, "O": -1.21}, "mean_basin_volumes_Å3": {"In": 11.7, "W": 8.5, "O": 13.2}}, "structure": {"cell": {"a": 4.828, "b": 8.878, "c": 10.363}, "sites": [["In", "4a", -0.0041, 0.1851, 0.3491], ["In", "4a", 0.0015, 0.6425, 0.5953], ["W", "4a", 0.001, 0.5048, 0.873], ["O", "4a", 0.2216, 0.8436, 0.5556], ["O", "4a", 0.2212, 0.9917, 0.7809], ["O", "4a", 0.2121, 0.5196, 0.0308], ["O", "4a", 0.2293, 0.6432, 0.784], ["O", "4a", 0.2243, 0.1534, 0.5491], ["O", "4a", 0.2684, 0.6629, 0.3168]], "relaxed_in": "r²SCAN", "starting_structure": "a calculated one from the Materials Project"}, "ground_state": {"method": "r²SCAN", "program": "our DFT code", "energy_above_hull_meV_per_atom": 15, "magnetic_order": "none"}, "notes_on_the_results": {"notes": ["The remaining notes are on the crystal's structure and ground state.", "The crystal lies 15 meV per atom above another structure of this formula, one built by analogy with a form of Fe₂WO₆, in space group Pbcn."]}, "run_times": {"this_property": ["Our DFT code, r²SCAN single point with Bader charges (36 atoms, 96 k-points): 33 s on 16 vCPUs (AMD EPYC)."]}}